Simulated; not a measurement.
{"property": "adsorption energy", "adsorbate": "Mn(MeCp)(CO)3", "adsorbate_name": "tricarbonyl(methylcyclopentadienyl)manganese", "adsorbate_formula": "C9H7MnO3", "surface": "bare Cu(111)", "series": ["Adsorption of compounds of Mn on bare Cu(111), changing the ligands", "Adsorption of Mn(MeCp)(CO)3 on the metals, nitrides and oxides that meet in selective deposition, changing the surface"], "definition": "The energy of the slab with one adsorbate, less those of the relaxed clean slab and the free adsorbate, so that a negative one means binding. It has no zero-point, thermal or spin–orbit term.", "method": "Plane-wave PAW DFT, with a dipole correction and Gaussian smearing of 0.2 eV, extrapolated to none. r²SCAN+rVV10 relaxed the slabs at a cutoff of 570 eV with a shifted 2×2 mesh, and their energies are single points with a shifted 4×4 mesh. rev-vdW-DF2 and vdW-DF2 each relaxed the lowest structure and its references again, with no search of its own (so a looser form may be lower in it) and with the slab scaled to its own lattice, at 510 eV (570 for vdW-DF2). The free adsorbate is in a box, at Γ with 0.01 eV of smearing, relaxed from a conformer that the learned potential OrbMol chose. The DFT code's cutoffs are the middle of a smooth edge, and its single points have its search for lower electronic states. The slab's runs have no spin, and that with the adsorbate was tested for a magnetic state.", "slab": "The slab was cut from the bulk crystal, with 4 atomic layers. The lowest 2 are held at the bulk's places. Its cell has 64 Cu, and one adsorbate on one side, which is 1.14 per nm².", "search": "The learned potential PET-MAD with D3 and another learned potential proposed poses from 240 starts and 48 further moves. DFT took a few steps in 14 trials, and went on to relax 4. The search was for the whole molecule, and didn't look for its reactions, whose products may lie much lower. A further search with PET-MAD, from 80 more starts, let the molecule's ligands slip on its metal, and DFT's trials include its best whole poses. Starts were put in contact, so a barrier may lie between the gas and a structure here.", "known_errors": "Against 16 measured energies of NH₃ and small organic molecules on Cu, Ag, Au and Pt, r²SCAN+rVV10 failed our check. It missed them by 0.22 eV on average (31% of their mean), always binding too strongly, and changes between like cases by 0.22 eV (42%). The other methods' errors in the energies were 11% in rev-vdW-DF2, 34% in vdW-DF2 and 55% in RPBE (4 cases). None of those adsorbates had Mn. Against the RPA on its own structures, on Cu, Ru, Mo and TiN, r²SCAN+rVV10 bound molecules more strongly by 0.42 eV on average (44%, in 38 cases), and atoms and radicals by 0.45 eV (12%, in 17). rev-vdW-DF2 did so by 21% and 13%. In 70 random cases, two searches that were at least as thorough as this one differed by over 0.05 eV in five (by up to 1.2 eV, or about 50%), and in a sixth only one of them found a minimum with the molecule whole. So a lower structure is missed in a few per cent or more. In 25 cases, 1.3 to 2 times the area moved the energy by 0.02 eV on average (1%), and 0.19 at most. On ten metallic faces two more held layers moved CO's and O's energies by 0.06 eV on average (2%), and by 0.13 at most.", "adsorption_energy_eV": {"r²SCAN+rVV10": -0.72, "rev-vdW-DF2": -0.54, "vdW-DF2": -0.53}, "agreement": "The 3 functionals agree on the sign. They span 0.19 eV, or 26% of r²SCAN+rVV10's value.", "log10_of_the_desorption_rate_per_s": {"about": "Only an estimate, which takes the binding energy for the barrier. Its prefactor of 1e16 per second is assumed, and could be off by two or three powers of ten. Each 0.1 eV of error in the energy is about another, and r²SCAN+rVV10 mostly binds too strongly, so the true rate is probably higher, and may lie outside the range. A reaction may come first.", "150 °C": {"r²SCAN+rVV10": 7, "range_over_the_functionals": [7, 10]}, "300 °C": {"r²SCAN+rVV10": 10, "range_over_the_functionals": [10, 11]}}, "in_r²SCAN+rVV10": {"geometry": {"about": "A bond here is a distance within 0.4 Å of the sum of two covalent radii, or 0.3 Å with H.", "binding": "No atom of it is within bonding distance of the surface, and it has no ordinary hydrogen bond.", "pair_that_comes_nearest_to_a_bond_ang": {"adsorbate O to surface Cu": 2.77}, "height_of_its_lowest_O_over_the_outermost_Cu_ang": 2.78, "its_most_changed_bonds_free_and_adsorbed_ang": {"Mn–C": [[2.162, 2.172], [2.143, 2.152], [2.135, 2.139], [1.773, 1.769]]}, "largest_move_in_the_slab_but_for_H_ang": {"Cu": 0.02}, "shortest_distance_to_its_periodic_images_ang": 3.57}, "parts_of_the_energy_eV": {"straining_the_slab": 0.01, "straining_the_adsorbate": 0.01, "between_its_periodic_images_without_the_slab": -0.06, "joining_the_two_in_those_shapes": -0.68}, "rVV10's_term_within_the_whole_eV": -0.55, "bader_charges_e": {"net_on_the_adsorbate's_atoms": -0.08}, "dipole_of_the_free_adsorbate_debye": 4.35, "work_function_clean_and_covered_eV": [4.93, 4.18], "d_band_centre_of_the_clean_site_from_the_fermi_level_eV": {"Cu": -2.61}, "other_relaxed_structures": [{"binding": "2 of its C are each bonded to 1 Cu of the surface.", "closest_bonds": ["adsorbate C (which had bonds to 1 Mn and 1 O) to surface Cu, 1.98 Å", "adsorbate C (which had bonds to 1 Mn and 1 O) to surface Cu, 2.00 Å"], "energy_from_the_same_zero_eV": -0.51}], "structure": {"about": "In Å, from the slab's nearest atom, with z along the outward normal.", "cell_ang": [[10.07, 0.0, 0.0], [-5.035, 8.721, 0.0], [0.0, 0.0, 27.0]], "adsorbate": ["Mn -1.06 2.24 4.24", "C 0.46 1.46 5.54", "C 0.97 1.46 4.21", "C 2.21 2.14 3.74", "C 0.11 0.63 3.43", "C -0.91 0.11 4.28", "C -0.70 0.62 5.58", "H 0.88 2.00 6.37", "H 3.06 1.46 3.79", "H 2.11 2.46 2.69", "H 2.44 3.02 4.34", "H 0.24 0.42 2.38", "H -1.71 -0.54 3.96", "H -1.31 0.42 6.45", "C -0.49 3.67 3.35", "O -0.08 4.59 2.80", "C -2.60 2.15 3.38", "O -3.63 2.08 2.85", "C -1.78 3.25 5.51", "O -2.24 3.89 6.36"], "nearest_atoms_of_the_slab": ["Cu 0.00 0.00 0.00", "Cu 0.00 4.37 0.04", "Cu -3.78 2.18 0.04", "Cu 1.26 2.18 0.01", "Cu 3.77 2.18 0.02", "Cu -1.25 2.18 0.02", "Cu 2.52 0.00 0.02", "Cu 2.52 4.37 0.02", "Cu -1.26 6.55 0.02", "Cu -2.51 0.00 0.02", "Cu 1.26 -2.17 0.02", "Cu 1.26 6.55 0.02", "Cu -2.52 4.37 0.01", "Cu -5.04 0.00 0.02", "Cu -1.26 -2.18 0.02"]}}, "as_the_other_functionals_relaxed_it": {"rev-vdW-DF2": {"lattice_longer_by_percent": 1.3, "distance_from_its_H_to_Cu_ang": 2.53}, "vdW-DF2": {"lattice_longer_by_percent": 5.4, "distance_from_its_H_to_Cu_ang": 2.75}}, "orbital_levels_from_the_vacuum_eV": {"about": "An empty level within 1.2 eV of the vacuum is left out.", "r²SCAN+rVV10": {"free_adsorbate": {"highest_filled": -5.77, "lowest_empty": -1.56}}}, "runs_below": "They are those on the slab with its adsorbate, and any that ran out of memory. The references' had like inputs, and are left out with their warnings. The first steps were stopped after six on purpose, which the DFT code can call a failure.", "run_times": ["relaxations with a learned potential, and not DFT (84 atoms): 26 s on one shared H100.", "search for poses with the learned potential PET-MAD-S 1.6.0 and D3, 2 runs (84 atoms): 1,300 to 1,677 s each on 16 vCPUs (AMD EPYC).", "r²SCAN+rVV10 first steps from several poses in the DFT code, 4 runs (84 atoms): 612 to 1,371 s each on 8 vCPUs (AMD EPYC, Intel Xeon).", "r²SCAN+rVV10 relaxation, 4 runs (84 atoms): 627 to 1,026 s each on 8 vCPUs (AMD EPYC).", "r²SCAN+rVV10 single point, 2 runs (84 atoms): 669 to 793 s each on 32 vCPUs (AMD EPYC).", "r²SCAN+rVV10 single point, 2 runs (84 atoms): 351 to 381 s each on 16 vCPUs (AMD EPYC).", "rev-vdW-DF2 relaxation (84 atoms): 370 s on 8 vCPUs (AMD EPYC).", "rev-vdW-DF2 single point (84 atoms): 101 s on 16 vCPUs (AMD EPYC).", "vdW-DF2 relaxation (84 atoms): 390 s on 8 vCPUs (AMD EPYC).", "vdW-DF2 single point (84 atoms): 113 s on 16 vCPUs (AMD EPYC)."]}